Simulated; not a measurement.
{"property": "core-level binding energies and their shifts (XPS)", "surface": "bare amorphous InGaZnO₄", "species": "Sn(NMe2)4 (tetrakis(dimethylamido)tin), adsorbed whole. Its Sn is bonded to 2 O of the surface; 1 of its N is bonded to 1 In of the surface; 1 of its N is bonded to 1 Zn of the surface; 1 of its N is bonded to 1 Ga of the surface.", "structure_from": "r²SCAN+rVV10 in our DFT code relaxed it, after a search with a learned potential. It's the lowest structure found in which the adsorbate stays whole, and its reactions, which may lead lower, weren't searched for. In that functional it lies at -4.03 eV from the clean slab and the free adsorbate.", "series": ["Core levels after adsorption of the compounds M(NMe2)4 on bare amorphous InGaZnO₄, changing the central atom M"], "slab": "The slab was cut from a glass that the learned potential PET-MAD-S 1.6 quenched from the melt, and that r²SCAN+rVV10 relaxed to zero stress. Its lower part is held, and carries three split water molecules. That potential placed the water, and annealed the slab, and r²SCAN+rVV10 then chose among several forms. Here its cell has 51 O, 12 Zn, 12 In, 12 Ga, 30 H, Sn, 8 C and 4 N in all, on 1.16 nm², which makes 0.86 of the added species per nm². This is one patch of 1.2 nm² of one glass, whose sites differ from each other and from other patches'.", "definition": "A binding energy is the energy that takes one electron out of that atom's core shell, with the other electrons relaxed and the nuclei held, as in the main line of an X-ray photoelectron spectrum (XPS). It counts from the clean face's vacuum level, with the substrate's own lines held where they are on the clean face, as spectra are aligned in practice. A measured spectrum counts from the sample's Fermi level, and so lies several eV lower, so it's the distances between the lines here, the substrate's included, that compare with one. A shift is this line less the other, so that a positive one is a higher binding energy. Its initial-state part is the change in the depth of the shell's Kohn–Sham level without a hole, and its final-state part is the rest, which is negative where the hole is better screened. Satellites, multiplets and vibrations are left out.", "method": "Plane-wave PAW DFT in VASP 6.6.1, in r²SCAN, HSE06 and PBEsol, all on that one structure, with a cutoff of 450 eV, real-space projectors, Gaussian smearing of 0.05 eV, the Γ point, and the Coulomb kernel cut off across the vacuum. The PAW files are O, Zn, In_d, Ga_d, H, Sn_d, C and N_GW. Each energy is the difference of two self-consistent total energies, with and without the hole (ΔSCF). The hole is spherical and has no spin, and the rest of the core is frozen. The runs have no spin. The electron leaves the slab. Our own classical correction turns the thin slab, with a hole in every cell, into a thick solid with one hole. It treats the hole as a charge in a layered dielectric (after Komsa and Pasquarello, Phys. Rev. Lett. 110, 095505, 2013), whose permittivity is the slab's own answer to a field in r²SCAN. With a hole the bands' fillings are held, with few or no empty bands, so VASP's warnings of too few bands and of their order are expected. The energy is minimised until a step gains under 3 meV, or for at most 16 steps (twice, if those still gain over 30), in PBEsol from the ground state's orbitals, and then in each other functional from the last one's. That aims at the state which grows out of the ground state, though where the hole pulls an empty level down, electrons can drift into it. Charges are Bader's, from critic2, and count the hole's own. They're only a rough guide to a shift, since a hole makes its atom's basin swell, and the border between two atoms of one element moves easily. So a species' gain of Bader electrons overstates what the hole draws from the slab, most of all where its atom is bonded to the surface. A bond here is a distance within about 0.4 Å of the sum of two covalent radii.", "scale": "The calculation gives only differences, so each functional is made to match one measured line of each element, which no shift depends on: Sn 3d5/2 at 484.9 eV from the Fermi level in white tin (as given by the X-Ray Data Booklet), with HSE06 made to match r²SCAN on SnMe4 gas instead; N 1s at 405.52 eV in NH3 gas (as given by Jana and Herbert, 2023); C 1s at 290.84 eV in CH4 gas (as given by Wang and Chong, 2025); Zn 2p3/2 at 1021.8 eV from the Fermi level in zinc (as given by the X-Ray Data Booklet), with HSE06 made to match r²SCAN on ZnMe2 gas instead; In 3d5/2 at 443.9 eV from the Fermi level in indium (as given by the X-Ray Data Booklet), with HSE06 made to match r²SCAN on InMe3 gas instead; Ga 2p3/2 at 1116.4 eV from the Fermi level in gallium (as given by the X-Ray Data Booklet), with HSE06 made to match r²SCAN on GaMe3 gas instead; O 1s at 539.9 eV in H2O gas (as given by Ozaki et al., 2016). ", "known_errors": "Our lab check was on OH, water and small molecules on oxides, half of them on TiO₂. r²SCAN missed 14 measured shifts between two lines of one element in one sample by 0.30 eV on average, or 11% of their mean size (HSE06 by 0.31 eV and PBEsol by 0.29 eV), and by 1.1 at most, and had the right sign in 14 of the 14 of 0.2 eV or more. It missed 4 distances between lines of unlike elements by 0.34 eV on average, or 0.16% (HSE06 by 0.26 eV and PBEsol by 0.53 eV), and by 0.5 at most. That met our own marks. It had no case like this one, with such a species on this sort of substrate, so these values' errors may be larger. The scale of Sn, Zn, In and Ga is set in a metallic crystal, and carries over to other materials less well. On such scales r²SCAN's binding energies of gases were off from measurements by -0.1 to +0.1 eV for Sn, -1.2 to -0.3 eV for Ti, -1.1 to -0.3 eV for Cr, +0.3 to +0.4 eV for Fe and +0.2 to +0.9 eV for Co (at most 0.3%), and no other element was tested. A distance between such a line and another element's has that error too, and shifts between like compounds should be surer. On the molecules by which we chose the PAW files, r²SCAN's shifts differed on average from those of all-electron PySCF, whose whole core relaxes, by 0.03 eV for Sn (1%; 5 molecules; 0.17 eV in the final-state part alone), 0.04 eV for N (1%; 8 molecules; 0.02 eV in the final-state part alone), 0.05 eV for C (1%; 10 molecules; 0.03 eV in the final-state part alone), 0.14 eV for Zn (6%; 3 molecules; 0.29 eV in the final-state part alone), 0.04 eV for In (2%; 3 molecules; 0.08 eV in the final-state part alone), 0.04 eV for Ga (2%; 4 molecules; 0.29 eV in the final-state part alone) and 0.03 eV for O (2%; 8 molecules; 0.05 eV in the final-state part alone). In tests on a few insulators and semiconductors, a line moved by 0.03 eV on average and 0.16 at most with the holes twice as far apart, at the same coverage (21 holes, in PBEsol); by 0.03 eV on average and 0.10 at most with a thicker slab (9 holes, in PBEsol); by 0.01 eV on average and 0.08 at most with a finer k-mesh (15 holes, in PBEsol); by 0.03 eV on average and 0.13 at most with a cutoff of 600 eV and exact projectors (9 holes, in r²SCAN). Between our thin slabs of one compound, the distance of the substrate's own lines from each other varies by up to about 0.4 eV (0.7 in SrTiO₃). No shift of a surface species from a free molecule was checked against measurements, and such a one also has the error of the face's vacuum level. The lines are for this coverage, and include the field of the species in the other cells. In three PBEsol tests outside metals, a quarter of the coverage moved a line by 0.14 to 0.37 eV, or 14 to 27% of the species' change to the vacuum level. A line also depends on its structure: bonds 0.02 Å shorter moved one molecule's Hf 4f by 0.22 eV.", "not_calculated": "The lines of 1 further sort of atom in or beside the species.", "substrate": {"about": "Its own lines are of a hole on one atom near the clean slab's middle, which is only 5 Å under its outermost atoms, moved by their initial-state shifts to the mean of that element's atoms there.", "binding_energy_eV": {"In 3d5/2": {"r²SCAN": 450.38, "HSE06": 450.5, "PBEsol": 450.19}, "Ga 2p3/2": {"r²SCAN": 1123.01, "HSE06": 1123.15, "PBEsol": 1122.76}, "Zn 2p3/2": {"r²SCAN": 1027.16, "HSE06": 1027.3, "PBEsol": 1027.0}, "O 1s": {"r²SCAN": 536.04, "HSE06": 536.05, "PBEsol": 536.09}}, "standard_deviation_of_those_atoms'_levels_in_r²SCAN_eV": {"In": 0.25, "Ga": 0.2, "Zn": 0.23, "O": 0.27}, "electronic_permittivity_in_the_slab's_middle_in_r²SCAN": 4.2, "change_of_the_vacuum_level_from_the_clean_face's_in_r²SCAN_eV": -1.41}, "lines": [{"line": "Sn 3d5/2", "atom": "Sn1", "which_is": "Sn in Sn(NMe2)4, bonded to 4 N, and to 2 O of the surface", "atoms_like_it_with_itself": 1, "bond_lengths_ang": {"N": [2.07, 2.25, 2.25, 2.39], "surface O": [2.08, 2.28]}, "height_over_the_clean_face's_outermost_heavy_atom_ang": 0.5, "binding_energy_eV": {"r²SCAN": 492.46, "HSE06": 492.68, "PBEsol": 492.15}, "shifts": [{"from": "free Sn(NMe2)4's Sn bonded to 4 N", "eV": {"r²SCAN": 0.98, "HSE06": 1.09, "PBEsol": 0.82}, "initial-state_part_in_r²SCAN_eV": 2.08, "final-state_part_in_r²SCAN_eV": -1.1}], "in_r²SCAN": {"bader_charge_without_and_with_the_hole_e": [2.22, 2.38], "species'_gain_of_bader_electrons_with_the_hole": 0.31, "correction_for_the_hole's_images_already_included_eV": 2.99}}, {"line": "N 1s", "atom": "N2", "which_is": "N in Sn(NMe2)4, bonded to 2 C and Sn, and to Ga of the surface", "atoms_like_it_with_itself": 1, "bond_lengths_ang": {"C": [1.47, 1.48], "Sn": [2.25], "surface Ga": [2.05]}, "height_over_the_clean_face's_outermost_heavy_atom_ang": 0.0, "binding_energy_eV": {"r²SCAN": 404.27, "HSE06": 404.39, "PBEsol": 404.38}, "shifts": [{"from": "free Sn(NMe2)4's N bonded to 2 C and Sn", "eV": {"r²SCAN": 0.89, "HSE06": 0.95, "PBEsol": 0.83}, "initial-state_part_in_r²SCAN_eV": 2.13, "final-state_part_in_r²SCAN_eV": -1.24}], "in_r²SCAN": {"bader_charge_without_and_with_the_hole_e": [-1.24, -1.19], "species'_gain_of_bader_electrons_with_the_hole": 0.26, "correction_for_the_hole's_images_already_included_eV": 2.92}}, {"line": "C 1s", "atom": "C3", "which_is": "C in Sn(NMe2)4, bonded to 3 H and N", "atoms_like_it_with_itself": 7, "bond_lengths_ang": {"H": [1.09, 1.1, 1.1], "N": [1.44]}, "height_over_the_clean_face's_outermost_heavy_atom_ang": 3.5, "binding_energy_eV": {"r²SCAN": 291.49, "HSE06": 291.57, "PBEsol": 291.42}, "shifts": [{"from": "free Sn(NMe2)4's C bonded to 3 H and N", "eV": {"r²SCAN": 0.52, "HSE06": 0.59, "PBEsol": 0.47}, "initial-state_part_in_r²SCAN_eV": 1.42, "final-state_part_in_r²SCAN_eV": -0.9}], "in_r²SCAN": {"bader_charge_without_and_with_the_hole_e": [0.43, -0.75], "species'_gain_of_bader_electrons_with_the_hole": 0.2, "range_of_the_like_atoms'_initial-state_shifts_from_this_one_eV": [-0.22, 0.15], "correction_for_the_hole's_images_already_included_eV": 3.35}}, {"line": "C 1s", "atom": "C4", "which_is": "C in Sn(NMe2)4, bonded to 3 H and N", "atoms_like_it_with_itself": 1, "bond_lengths_ang": {"H": [1.09, 1.1, 1.1], "N": [1.47]}, "height_over_the_clean_face's_outermost_heavy_atom_ang": 0.9, "binding_energy_eV": {"r²SCAN": 291.67, "HSE06": 291.78, "PBEsol": 291.53}, "shifts": [{"from": "free Sn(NMe2)4's C bonded to 3 H and N", "eV": {"r²SCAN": 0.7, "HSE06": 0.8, "PBEsol": 0.59}, "initial-state_part_in_r²SCAN_eV": 1.96, "final-state_part_in_r²SCAN_eV": -1.26}], "in_r²SCAN": {"bader_charge_without_and_with_the_hole_e": [0.39, -0.8], "species'_gain_of_bader_electrons_with_the_hole": 0.18, "correction_for_the_hole's_images_already_included_eV": 2.99}}, {"line": "N 1s", "atom": "N5", "which_is": "N in Sn(NMe2)4, bonded to 2 C and Sn, and to Zn of the surface", "atoms_like_it_with_itself": 1, "bond_lengths_ang": {"C": [1.47, 1.48], "Sn": [2.25], "surface Zn": [2.03]}, "height_over_the_clean_face's_outermost_heavy_atom_ang": 0.5, "binding_energy_eV": {"r²SCAN": 404.65, "HSE06": 404.8, "PBEsol": 404.72}, "shifts": [{"from": "free Sn(NMe2)4's N bonded to 2 C and Sn", "eV": {"r²SCAN": 1.27, "HSE06": 1.35, "PBEsol": 1.18}, "initial-state_part_in_r²SCAN_eV": 2.59, "final-state_part_in_r²SCAN_eV": -1.32}], "in_r²SCAN": {"bader_charge_without_and_with_the_hole_e": [-1.21, -1.18], "species'_gain_of_bader_electrons_with_the_hole": 0.27, "correction_for_the_hole's_images_already_included_eV": 2.97}}, {"line": "N 1s", "atom": "N6", "which_is": "N in Sn(NMe2)4, bonded to 2 C and Sn, and to In of the surface", "atoms_like_it_with_itself": 1, "bond_lengths_ang": {"C": [1.47, 1.48], "Sn": [2.39], "surface In": [2.2]}, "height_over_the_clean_face's_outermost_heavy_atom_ang": 0.7, "binding_energy_eV": {"r²SCAN": 403.99, "HSE06": 404.14, "PBEsol": 404.08}, "shifts": [{"from": "free Sn(NMe2)4's N bonded to 2 C and Sn", "eV": {"r²SCAN": 0.61, "HSE06": 0.7, "PBEsol": 0.54}, "initial-state_part_in_r²SCAN_eV": 1.96, "final-state_part_in_r²SCAN_eV": -1.35}], "in_r²SCAN": {"bader_charge_without_and_with_the_hole_e": [-1.22, -1.19], "species'_gain_of_bader_electrons_with_the_hole": 0.28, "correction_for_the_hole's_images_already_included_eV": 3.0}}, {"line": "N 1s", "atom": "N7", "which_is": "N in Sn(NMe2)4, bonded to 2 C and Sn", "atoms_like_it_with_itself": 1, "bond_lengths_ang": {"C": [1.44, 1.45], "Sn": [2.07]}, "height_over_the_clean_face's_outermost_heavy_atom_ang": 2.5, "binding_energy_eV": {"r²SCAN": 403.63, "HSE06": 403.73, "PBEsol": 403.74}, "shifts": [{"from": "free Sn(NMe2)4's N bonded to 2 C and Sn", "eV": {"r²SCAN": 0.25, "HSE06": 0.29, "PBEsol": 0.19}, "initial-state_part_in_r²SCAN_eV": 1.17, "final-state_part_in_r²SCAN_eV": -0.92}], "in_r²SCAN": {"bader_charge_without_and_with_the_hole_e": [-1.27, -1.19], "species'_gain_of_bader_electrons_with_the_hole": 0.22, "correction_for_the_hole's_images_already_included_eV": 3.21}}, {"line": "Zn 2p3/2", "atom": "Zn8", "which_is": "surface Zn bonded to 3 O, and to N of the species", "atoms_like_it_with_itself": 1, "bond_lengths_ang": {"O": [1.95, 1.99, 2.01], "species N": [2.03]}, "height_over_the_clean_face's_outermost_heavy_atom_ang": -1.6, "binding_energy_eV": {"r²SCAN": 1027.47, "HSE06": 1027.63, "PBEsol": 1027.29}, "shifts": [{"from": "the substrate's own line", "eV": {"r²SCAN": 0.32, "HSE06": 0.33, "PBEsol": 0.29}, "initial-state_part_in_r²SCAN_eV": 0.44, "final-state_part_in_r²SCAN_eV": -0.12}], "in_r²SCAN": {"bader_charge_without_and_with_the_hole_e": [1.24, 1.81], "correction_for_the_hole's_images_already_included_eV": 2.8}}, {"line": "In 3d5/2", "atom": "In9", "which_is": "surface In bonded to 4 O, and to N of the species", "atoms_like_it_with_itself": 1, "bond_lengths_ang": {"O": [2.0, 2.08, 2.19, 2.33], "species N": [2.2]}, "height_over_the_clean_face's_outermost_heavy_atom_ang": -1.1, "binding_energy_eV": {"r²SCAN": 450.15, "HSE06": 450.27, "PBEsol": 449.98}, "shifts": [{"from": "the substrate's own line", "eV": {"r²SCAN": -0.23, "HSE06": -0.24, "PBEsol": -0.21}, "initial-state_part_in_r²SCAN_eV": -0.19, "final-state_part_in_r²SCAN_eV": -0.04}], "in_r²SCAN": {"bader_charge_without_and_with_the_hole_e": [1.83, 2.24], "correction_for_the_hole's_images_already_included_eV": 2.83}}, {"line": "Ga 2p3/2", "atom": "Ga10", "which_is": "surface Ga bonded to 4 O, and to N of the species", "atoms_like_it_with_itself": 1, "bond_lengths_ang": {"O": [1.84, 1.92, 1.96, 2.02], "species N": [2.05]}, "height_over_the_clean_face's_outermost_heavy_atom_ang": -2.0, "binding_energy_eV": {"r²SCAN": 1123.16, "HSE06": 1123.33, "PBEsol": 1122.91}, "shifts": [{"from": "the substrate's own line", "eV": {"r²SCAN": 0.15, "HSE06": 0.18, "PBEsol": 0.15}, "initial-state_part_in_r²SCAN_eV": 0.06, "final-state_part_in_r²SCAN_eV": 0.09}], "in_r²SCAN": {"bader_charge_without_and_with_the_hole_e": [1.9, 2.27], "correction_for_the_hole's_images_already_included_eV": 2.77}}, {"line": "O 1s", "atom": "O11", "which_is": "surface O bonded to Ga, Zn and In, and to Sn of the species", "atoms_like_it_with_itself": 1, "bond_lengths_ang": {"Ga": [1.96], "Zn": [1.99], "In": [2.27], "species Sn": [2.28]}, "height_over_the_clean_face's_outermost_heavy_atom_ang": -1.7, "binding_energy_eV": {"r²SCAN": 536.1, "HSE06": 536.11, "PBEsol": 536.13}, "shifts": [{"from": "the substrate's own line", "eV": {"r²SCAN": 0.06, "HSE06": 0.06, "PBEsol": 0.05}, "initial-state_part_in_r²SCAN_eV": 0.3, "final-state_part_in_r²SCAN_eV": -0.24}], "in_r²SCAN": {"bader_charge_without_and_with_the_hole_e": [-1.29, -0.83], "correction_for_the_hole's_images_already_included_eV": 2.79}}], "agreement_of_the_functionals": {"shifts_whose_sign_they_agree_on": 10, "shifts_whose_sign_they_disagree_on": 0, "other_shifts_within_0.1_eV_of_zero_in_one_or_more": 1, "their_mean_span": "0.11 eV, or 21% of the shifts' mean size"}, "clean_face's_top_atoms'_binding_energies_in_r²SCAN_eV": ["Ga bonded to 4 O, 2.5 Å deep: 1122.68", "Ga bonded to 4 O, 1.2 Å deep: 1123.17", "Zn bonded to 3 O, 3.0 Å deep: 1027.48", "Zn bonded to 3 O, 1.9 Å deep: 1028.13", "O bonded to Ga and In, 0.0 Å deep: 535.19", "In bonded to 4 O, 1.1 Å deep: 450.23", "O bonded to 2 Ga and Zn, 3.1 Å deep: 536.43", "O bonded to Zn and 2 Ga, 0.9 Å deep: 537.14", "O bonded to Ga, Zn and In, 2.0 Å deep: 536.06", "O bonded to Ga, Zn and In, 2.1 Å deep: 536.50", "O bonded to 3 Ga, 2.8 Å deep: 535.98", "O bonded to 3 Ga, 1.5 Å deep: 537.15", "O bonded to 2 Ga, 0.4 Å deep: 535.70"], "structure": {"about": "In Å, with z along the outward normal. The atoms with lines are numbered, and the rest of the species and the slab's nearest atoms follow.", "cell_ang": [[10.829, 0.0, 0.0], [0.318, 10.751, 0.0], [0.0, 0.0, 26.0]], "atoms": ["Sn1 0.00 0.00 0.00", "N2 -1.92 1.09 -0.46", "C3 -0.07 -0.60 3.03", "C4 0.35 -3.11 0.36", "N5 -0.68 -2.14 -0.05", "N6 2.34 -0.47 0.18", "N7 -0.20 0.42 2.02", "Zn8 -0.92 -2.19 -2.06", "In9 2.80 0.74 -1.60", "Ga10 -1.73 1.15 -2.50", "O11 -0.41 -0.28 -2.23", "C 2.79 0.35 1.33", "C 3.15 -1.69 0.21", "H 3.88 0.49 1.26", "H 2.57 -0.14 2.28", "H 2.32 1.33 1.32", "H 2.99 -2.33 -0.65", "H 2.98 -2.29 1.11", "H 4.22 -1.42 0.20", "C -1.92 -2.48 0.70", "H -1.88 -2.13 1.74", "H -2.06 -3.56 0.68", "H -2.79 -2.03 0.23", "H -0.05 -4.12 0.26", "H 1.23 -3.01 -0.27", "H 0.68 -2.98 1.40", "C -1.99 2.39 0.23", "C -3.16 0.38 -0.11", "H -2.19 2.23 1.30", "H -1.06 2.94 0.15", "H -2.81 2.99 -0.17", "H -3.14 0.10 0.95", "H -3.28 -0.50 -0.73", "H -4.03 1.02 -0.29", "C 0.12 1.72 2.56", "H -0.18 -1.60 2.62", "H -0.85 -0.48 3.80", "H 0.90 -0.56 3.56", "H 0.26 2.47 1.78", "H 1.04 1.70 3.16", "H -0.69 2.08 3.23", "O -3.45 0.72 -2.98", "O -1.05 2.94 -2.49", "O -2.79 -2.24 -2.63", "O 4.73 1.24 -1.44", "O 0.42 -3.38 -2.98", "O -1.04 1.05 -4.40", "O 2.27 -0.72 -2.99", "O 1.03 1.67 -0.71", "In 0.63 -0.24 -4.24", "O 2.18 2.46 -3.05", "O -2.81 -5.06 -0.95", "Zn 2.37 -2.58 -2.95", "O 3.44 6.57 -2.17", "Zn 1.77 5.87 -2.03", "O 0.54 4.65 -1.42", "Ga -1.62 -6.05 -1.90", "Ga 0.76 2.90 -2.02", "Ga -3.23 -3.99 -2.40", "Ga 5.53 1.08 -3.02", "Ga -0.16 -3.78 -4.73", "O -1.87 -4.97 -3.39", "Ga -1.32 2.64 -5.34", "In -3.54 -0.98 -4.22", "O -2.84 3.45 -4.70"]}, "run_times": ["the ground state of a slab in VASP, in PBEsol and then r²SCAN and then HSE06, with its answer to a field (130 atoms): 1,413 s on 16 vCPUs (Intel Xeon).", "a core hole of a slab in VASP, in PBEsol and then r²SCAN and then HSE06, 11 runs (130 atoms): 966 to 1,656 s each on 16 vCPUs (AMD EPYC, Intel Xeon)."]}